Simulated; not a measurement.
{"formula": "SnGeTe2", "space_group": "Pnma", "property": "electric field gradients and quadrupole couplings", "method": {"name": "r²SCAN+rVV10", "program": "dft", "known_error": "In our tests on 74 crystals, 83 quadrupole couplings of various elements lay typically 10% from the measured ones, and within 25% four times in five, though small ones can be far off."}, "notes": ["The gradients are for atoms at rest. Vzz is the tensor's principal value of largest size. A coupling is the size of eQVzz/h, for the isotope's tabulated quadrupole moment Q (Stone, IAEA, INDC(NDS)-0833, 2021). A site's number counts its element's sites in the structure's order.", "Spin–orbit coupling is left out, which can move the gradients at and beside Sn and Te. In our tests it moved some heavy elements' by next to nothing, and Bi's in Bi₂Se₃ by over half."], "caution": "Some of these results are doubtful; see the notes after them.", "structure": {"cell": {"a": 6.444, "b": 4.175, "c": 19.996}, "sites": [["Sn", "4c", 0.156, 0.25, 0.057], ["Ge", "4c", 0.3279, 0.25, 0.8365], ["Te", "4c", 0.1172, 0.25, 0.4266], ["Te", "4c", 0.3943, 0.25, 0.6592]], "relaxed_in": "r²SCAN+rVV10", "starting_structure": "a calculated one from the Alexandria database"}, "values": {"sites": {"Sn": {"Vzz_1e21_V_per_m2": -8.87, "asymmetry": 0.82}, "Ge": {"Vzz_1e21_V_per_m2": -3.15, "asymmetry": 0.31, "Vzz_axis": "at 61° to its shortest bond (to Te)", "isotope": "73Ge", "quadrupole_coupling_size_MHz": 14.9, "highest_NQR_line_MHz": 2.47}, "Te1": {"Vzz_1e21_V_per_m2": -13.1, "asymmetry": 0.66}, "Te2": {"Vzz_1e21_V_per_m2": 11.0, "asymmetry": 0.08}}}, "ground_state": {"method": "r²SCAN+rVV10", "program": "dft", "energy_above_hull_meV_per_atom": 109, "magnetic_order": "none"}, "notes_on_the_results": {"notes": ["By Löwdin's projections, Ge's p orbital along the axis of Vzz holds 0.80 electrons, and the two across it 0.68 each on average. These counts move charge from anions to cations, so they compare only between sites with like neighbours, and to about 0.03 electron. In our tests an imbalance of under 0.2 electron followed the gradient poorly.", "Where the asymmetry is near 1, Vzz's sign and axis say little.", "The remaining notes are on the crystal's structure and ground state.", "Another structure of this formula, one from Alexandria in space group R-3m, lies 73 meV per atom below the crystal.", "In r²SCAN+rVV10, a gap as narrow as this crystal's is often half the real one, or less."]}, "run_times": {"this_property": ["r²SCAN+rVV10 single point with electric field gradients (16 atoms, 80 k-points): 17 s on 16 vCPUs (AMD EPYC).", "r²SCAN+rVV10 single point (16 atoms, 80 k-points): 16 s on 16 vCPUs (AMD EPYC).", "Together these used 8.8 vCPU-minutes."]}}